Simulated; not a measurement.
{"formula": "La2ZnO4", "space_group": "C2/m", "property": "spin–orbit splittings at the band edges", "method": {"name": "r²SCAN with spin–orbit coupling", "program": "dft", "known_error": "In our tests on 11 semiconductors with no atom heavier than tellurium, r²SCAN's split-off energies were typically 5% under the measured ones (in Carrier and Wei, arXiv:cond-mat/0403409), while its gaps are usually too narrow, and its spin splittings have had only one test against measurement (Sakano et al., arXiv:1205.3005)."}, "notes": ["The bands, and so the gap, were made self-consistent with spin–orbit coupling, with no atom moved.", "The crystal has an inversion, which with time reversal keeps every level twofold, so no band's spins are split.", "Coordinates of k are in the reciprocal axes of the conventional cell.", "The remaining notes are on the crystal's structure and ground state.", "The gap in r²SCAN is typically 20 to 30% too narrow, by our tests."], "caution": "The crystal's structure or ground state is in some doubt; see the notes after the results.", "structure": {"cell": {"a": 13.957, "b": 3.816, "c": 10.078, "beta": 118.47}, "sites": [["La", "4i", 0.1161, 0, 0.4512], ["La", "4i", 0.3482, 0, 0.1868], ["Zn", "4i", 0.341, 0, 0.7846], ["O", "4i", 0.0756, 0, 0.6561], ["O", "4i", 0.2588, 0, 0.3637], ["O", "4i", 0.2907, 0, 0.9221], ["O", "4i", 0.4447, 0, 0.7211]], "relaxed_in": "r²SCAN", "starting_structure": "a guess, made by putting other elements into another crystal's structure, and relaxing or resizing it with learned potentials"}, "values": {"r²SCAN_gap_without_the_coupling_eV": 3.57, "r²SCAN_gap_with_the_coupling_eV": 3.57, "valence_top_at": "zone-boundary point k = (0, 0, 0.5)", "conduction_bottom_at": "Γ", "valence_spin_splitting_meV": 0, "valence_spin_splitting_coefficient_α_eV_Å": 0, "conduction_spin_splitting_meV": 0, "conduction_spin_splitting_coefficient_α_eV_Å": 0}, "ground_state": {"method": "r²SCAN", "program": "dft", "energy_above_hull_meV_per_atom": 47, "magnetic_order": "none"}, "notes_on_the_results": {"notes": ["Without the coupling, neither edge is a threefold level that lies clear of the other bands, so no split-off energy is given.", "The remaining notes are on the crystal's structure and ground state.", "Another structure of this formula, one from the Materials Project in space group Pnma, lies 10 meV per atom below the crystal."]}, "run_times": {"this_property": ["r²SCAN+SOC single point with band energies (14 atoms, 48 k-points, with a search for the band edges over many further k-points): 15 s on 16 vCPUs (AMD EPYC)."]}}